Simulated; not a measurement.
{"material": "A free film of cubic (Fm-3m) HfO2 with (100) faces, 6 layers of cations thick, at its crystal's own lattice, with 1 × (H2O taken up) on each face of the cell", "series": ["A free film of HfO2 with faces that come from the fluorite cube's {100}, 6 layers of cations thick, at its crystal's own lattice, with 1 × (H2O taken up) on each face of the cell. What changes is the phase and its face.", "A free film of cubic (Fm-3m) HfO2 with (100) faces, 6 layers of cations thick, at its crystal's own lattice, with both faces ended alike. What changes is the ending.", "A free film of a compound in the phase cubic (Fm-3m) with (100) faces, 6 layers of cations thick, at its crystal's own lattice, with 1 × (H2O taken up) on each face of the cell. What changes is the compound.", "A free film of cubic (Fm-3m) HfO2 with (100) faces, 6 layers of cations thick, at its crystal's own lattice, with n × (H2O taken up) on each face of the cell. What changes is the number n."], "method": "Plane-wave PAW DFT in VASP 6.6.1, with static nuclei and a 600 eV cutoff, on a neutral periodic film of Hf12O26H4 with 14 Å of vacuum and a dipole correction. It was cut from the crystal's r²SCAN+rVV10 structure (indexed on a cell of 5.040, 5.040 and 5.040 Å at 90.0°, 90.0° and 90.0°), with a face of 5.040 × 5.040 Å at 90.0°. Energies are on a 2×2 k-mesh that is shifted off Γ. Levels are on a 2×2 one with Γ, which can miss a band's edge, and so are HSE06's energies, as differences from r²SCAN+rVV10's. One-shot HSE06 is HSE06's energy and levels on r²SCAN+rVV10's orbitals, without self-consistency. There is no vibrational energy, substrate or electrode. The learned potential PET-MAD, with an electrostatic term of ours, relaxed 453 arrangements of a face on 1 cut of the crystal, with the inside held, and then 95 whole films. It also relaxed 3 starts made from the forms that like films take at another thickness or strain, in a smaller cell or in a like compound. With steps from PET-MAD, r²SCAN+rVV10 relaxed 7 structures, and this is the lowest. The others ended +0.04, +0.21, +0.25, +0.25, +1.55 and +1.55 eV from it. No larger cell was searched, and no other phase unless this film or a like one fell into it. Every atom was free, with no symmetry. The other functionals' values are single points on that structure and on its crystal's. By our own marks, a film keeps its phase if at most a twentieth of its middle layers' bonds break, as few are new, and as vectors they lie within 0.11 Å of the crystal's on average. A bond that moves by over 1.2 Å counts as broken.", "known_errors": ["r²SCAN+rVV10's adsorption energies of water, with no vibrations, against 10 heats measured on oxides' powders: 39% off on average (our mark is 25%), and 10 are too large in size; the changes between them are 59% off (mark 50%), and 26 of 33 go the right way. This missed our marks.", "r²SCAN+rVV10's adsorption energies of water and ammonia, with no vibrations, against 6 from thermal desorption off single faces of TiO2 and MgO: 24% off on average (our mark is 25%), and 5 are too large in size; the changes between them are 40% off (mark 50%), and 6 of 6 go the right way. This met our marks.", "r²SCAN+rVV10's surface energies with water, against 7 measured on powders: 62% off on average (our mark is 25%), and 0 are too large in size; the changes between them are 92% off (mark 50%), and 13 of 17 go the right way. This missed our marks.", "The crystals' ionisation energies in HSE06, one-shot or self-consistent, against 9 from photoemission on oxides and GaN: 7% off on average (our mark is 10%), and 3 are too large in size; the changes between them are 71% off (mark 50%), and 24 of 27 go the right way. This missed our marks.", "A search with twice the effort, from another seed, found a lower form, by over 0.02 J/m², in 3 of 34 films with an ending or moved ions that keep their phase. The largest gain was 0.09 J/m², or 8% of their mean surface energy.", "The records give the forms so found, but a film with no such start may have missed as much.", "With hydrogen on the faces, the levels depend on which of several nearly tied arrangements is lowest. In 33 of our first 94 watered films with several forms, those within 0.1 eV of each other differed by over 0.5 eV in the vacuum's step, and by up to 1.9 eV, or 30% of an ionisation energy.", "In PBEsol, Quantum ESPRESSO's energies for each area differ from VASP's by 1.1% on average, in 82 of our bare films.", "On average over the 348 of our bare HfO2 films that had both, one-shot HSE06 differs from self-consistent HSE06 by 0.3% in the energy for each area, +0.05 eV (+0.6%) in the ionisation energy and +0.13 eV (+2.5%) in the gap.", "Another code, our DFT code, with its own PAW files, puts the polar, antipolar and tetragonal crystals' r²SCAN+rVV10 energies over the monoclinic's within 2.1 meV per cation of VASP's, and within 3.5%."], "doubts": ["Some of these results are doubtful; see the notes after them."], "thickness_at_the_crystal's_density_nm": 1.51, "r²SCAN+rVV10_phase": "Of the 48 bonds that its middle has as cut, it has broken 6, and it has made 0 new. As vectors they lie 0.72 Å from the crystal's. The coordination there is 6.7. So it has left its phase, as it was cut. Of the compound's crystals that we calculated, each turned and strained to fit, the nearest to its middle is monoclinic (P2₁/c), with the atoms a root-mean-square 0.12 Å off, and the next is non-polar orthorhombic (Pbcn), at 0.36 Å.", "energies": {"about": "The film's energy over that of its crystal and the gases, for the area of its two faces, so it's their mean. The cell takes up 2 H2O, as free molecules at 0 K.", "excess_energy_J_per_m2": {"r²SCAN+rVV10": 0.026, "r²SCAN": -0.22, "PBEsol": -0.184, "LDA": -0.169, "one-shot HSE06": -0.269, "HSE06": -0.274}, "the_compound's_usual_phase": "monoclinic (P2₁/c)", "the_film's_energy_over_that_phase's_crystal_and_the_gases_meV_per_cation": {"r²SCAN+rVV10": 210.0, "r²SCAN": 175.0, "PBEsol": 154.9, "LDA": 121.4, "one-shot HSE06": 167.1, "HSE06": 164.6}, "its_own_crystal's_part_of_that_meV_per_cation": {"r²SCAN+rVV10": 203.1, "r²SCAN": 233.2, "PBEsol": 203.4, "LDA": 166.0, "one-shot HSE06": 238.1, "HSE06": 237.2}, "coverage": "3.94 × (H2O taken up) per nm²", "energy_of_the_change_from_the_bare_film_eV": {"for": "each (H2O taken up)", "r²SCAN+rVV10": -4.664, "r²SCAN": -4.599, "PBEsol": -4.271, "LDA": -4.628, "one-shot HSE06": -4.408, "HSE06": -4.405, "methods_agree_on_the_sign": "yes"}}, "r²SCAN+rVV10_stress": {"about": "The film's stress beyond its crystal's, as the mean of its two faces. It's positive where a face would shrink, and x is along the cell's first axis.", "excess_stress_N_per_m": {"xx": -7.46, "yy": -5.05, "xy": 1.53}}, "levels_eV": {"the_top's_vacuum_over_the_bottom's": {"r²SCAN+rVV10": 0.37, "r²SCAN": 0.37, "PBEsol": 0.37, "LDA": 0.38, "HSE06": 0.37}, "about_the_edges": "Against the vacuum beside each face. The film's own edges are its last filled and first empty levels, wherever in the film they lie.", "the_film's_own_edges": {"r²SCAN+rVV10": {"top": {"ionisation_energy": 6.79, "electron_affinity": 2.19}, "bottom": {"ionisation_energy": 6.42, "electron_affinity": 1.81}, "gap": 4.61}, "one-shot HSE06": {"top": {"ionisation_energy": 7.56, "electron_affinity": 1.72}, "bottom": {"ionisation_energy": 7.19, "electron_affinity": 1.34}, "gap": 5.84}, "HSE06": {"top": {"ionisation_energy": 7.52, "electron_affinity": 1.79}, "bottom": {"ionisation_energy": 7.15, "electron_affinity": 1.42}, "gap": 5.73}}}, "r²SCAN+rVV10_structure": {"about": "Coordinations are Hoppe's effective ones, with their weighted bond lengths. An anion's charge is Bader's, with its hydrogens'. A face's anions are those down to 1.2 Å under its outer layer of cations.", "space_group_within_0.05_A": "P1", "its_cut_leaves_two_like_faces": true, "the_crystal": {"coordination": 8.0, "bond_A": 2.182, "bader_charge_e": 2.7, "anions": ["8 O on 4 cations at 2.18 Å, -1.35 e"]}, "layers_of_cations_from_the_top": {"coordination": [6.0, 6.6, 6.7, 6.6, 6.6, 5.9], "bond_A": [2.092, 2.107, 2.108, 2.108, 2.108, 2.079], "bader_charge_e": [2.63, 2.64, 2.64, 2.64, 2.64, 2.62]}, "spacings_between_them_A": [2.639, 2.654, 2.653, 2.658, 2.635], "their_changes_from_the_crystal's_percent": [4.7, 5.3, 5.3, 5.5, 4.6], "each_face's_anions_and_any_foreign_ones_inside": {"top": ["1 O on 2 cations at 1.99 Å, -1.27 e", "1 O on 3 cations at 2.09 Å, -1.31 e", "2 OH on 2 cations at 2.15 Å, -0.67 e"], "bottom": ["1 O on 2 cations at 1.96 Å, -1.25 e", "1 O on 3 cations at 2.07 Å, -1.31 e", "2 OH on 2 cations at 2.16 Å, -0.67 e"]}, "cell_A": [[5.04, 0.0, 0.0], [0.0, 5.04, 0.0], [0.0, 0.0, 30.9]], "fractional_positions": {"H": "0.1054 0.3064 0.7742; 0.5951 0.6729 0.7560; 0.0679 0.0876 0.2282; 0.6163 0.8989 0.2258", "O": "0.2292 0.4125 0.7583; 0.7363 0.5394 0.7517; 0.3477 0.8988 0.7353; 0.8383 0.0163 0.7013; 0.2625 0.3718 0.6742; 0.7501 0.4672 0.6667; 0.1858 0.8331 0.6493; 0.6812 0.9268 0.6116; 0.2420 0.2847 0.5902; 0.7550 0.3863 0.5816; 0.3163 0.7500 0.5626; 0.8166 0.8376 0.5247; 0.2575 0.2008 0.5046; 0.7456 0.3005 0.4961; 0.1869 0.6654 0.4768; 0.6875 0.7497 0.4382; 0.2455 0.1159 0.4191; 0.7573 0.2152 0.4102; 0.3106 0.5809 0.3910; 0.8032 0.6583 0.3511; 0.2556 0.0332 0.3338; 0.7462 0.1257 0.3251; 0.1851 0.5040 0.3031; 0.6847 0.5646 0.2636; 0.2033 0.0193 0.2477; 0.7164 0.0394 0.2392", "Hf": "0.5232 0.2370 0.7187; 0.0539 0.6806 0.7107; 0.9630 0.1603 0.6367; 0.4618 0.5942 0.6219; 0.5412 0.0776 0.5505; 0.0418 0.5092 0.5363; 0.9600 0.9915 0.4646; 0.4596 0.4239 0.4505; 0.5390 0.9059 0.3789; 0.0417 0.3398 0.3641; 0.9395 0.8109 0.2909; 0.4742 0.2613 0.2816"}}, "notes_on_the_results": {"doubts": ["This film has left the phase that it was cut from, so its values are those of the lowest form that was found, and its energy for each area isn't that phase's surface energy. ", "The bare film keeps this phase only while its symmetry is held, and the ending's energy counts from that held film."]}, "run_times": ["a crystal's r²SCAN+rVV10 relaxation in VASP, with steps from PET-MAD, 6 runs (12 atoms): 264 to 519 s each on 8 vCPUs (AMD EPYC).", "a search of the faces with the learned potential PET-MAD, 5 runs (36 to 42 atoms): 263 to 446 s each on 16 vCPUs (AMD EPYC, Intel Xeon).", "a film's r²SCAN+rVV10 relaxation in VASP, with steps from PET-MAD, 17 runs (36 to 42 atoms): 395 to 2,210 s each on 16 vCPUs (AMD EPYC, Intel Xeon).", "relaxations with the learned potential PET-MAD, 3 runs (36 to 42 atoms): 49 to 76 s each on 8 vCPUs (AMD EPYC).", "a film's single points in VASP, in r²SCAN+rVV10, r²SCAN, PBEsol and the LDA, with Bader's charges by critic2, 2 runs (36 to 42 atoms): 475 to 600 s each on 16 vCPUs (Intel Xeon).", "a film's one-shot HSE06 single point in VASP, after one in r²SCAN+rVV10, 2 runs (36 to 42 atoms): 326 to 332 s each on 16 vCPUs (AMD EPYC).", "a film's HSE06 single point in VASP, after one in r²SCAN+rVV10, 2 runs (36 to 42 atoms): 1,331 to 1,736 s each on 32 vCPUs (AMD EPYC, Intel Xeon).", "a crystal's single points in VASP, in r²SCAN+rVV10, r²SCAN, PBEsol and the LDA, with Bader's charges by critic2, 2 runs (12 atoms): 157 to 262 s each on 8 vCPUs (AMD EPYC).", "a crystal's one-shot HSE06 single point in VASP, after one in r²SCAN+rVV10, 3 runs (12 atoms): 78 to 137 s each on 8 vCPUs (AMD EPYC, Intel Xeon).", "a crystal's HSE06 single point in VASP, after one in r²SCAN+rVV10 (12 atoms): 852 s on 16 vCPUs (AMD EPYC).", "a crystal's HSE06 single point in VASP, after one in r²SCAN+rVV10, 2 runs (12 atoms): 523 to 583 s each on 32 vCPUs (AMD EPYC, Intel Xeon).", "a crystal's r²SCAN+rVV10 relaxation in VASP, with steps from PET-MAD, 3 runs (12 to 24 atoms): 415 to 482 s each on 16 vCPUs (AMD EPYC).", "a crystal's single points in VASP, in r²SCAN+rVV10, r²SCAN, PBEsol and the LDA, with Bader's charges by critic2 (12 atoms): 176 s on 16 vCPUs (AMD EPYC).", "a molecule's r²SCAN+rVV10 relaxation in VASP, and its single points in the other functionals (3 atoms): 457 s on 16 vCPUs (AMD EPYC)."]}